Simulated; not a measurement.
{"film": "amorphous In–Ga–Zn oxide (In:Ga:Zn = 1:1:2)", "defect": "one added H", "method": "Plane-wave PAW DFT in VASP 6.6.1, with the potentials In_d, Ga_d_GW, Zn, O and H, at 450 eV, in a periodic amorphous cell of about 72 metal atoms, made self-consistent at the one k-point (¼, ¼, ¼). Each run begins with a rough one in PBEsol, which in a charged cell gives a BRMIX warning, as it starts from neutral atoms. Every run is a single point at a structure that r²SCAN relaxed in our DFT code, in a cell that a learned potential had quenched. A defect's structure is a minimum from a search about one site. It needn't be the lowest there, nor its charge the stable one. The cell has one defect for about 100 O, and a uniform background cancels any charge. Its O are matched to the perfect film's by the least movement, which also names any vacant site, and a distance from the defect is from the nearest of that site and its H. r²SCAN and LAK are meta-GGAs, and HSE06 is a screened hybrid. A shift is a core electron's binding energy, as XPS sees it, less its element's mean in the perfect cell. An initial-state shift has no hole, and is that of the depth of r²SCAN's 1s level, for the metals too. A shift with the hole comes from the cost in total energy of taking an electron from one atom's O 1s, In 3d, Ga 2p or Zn 2p shell and out of the cell, while the valence electrons relax, without spin, and the atoms and the other core electrons are held. That cost less the 1s level's depth is set against its mean over eight O, or two atoms of that metal, drawn at random from the perfect cell, and the difference is added to the initial-state shift. A defect's cell is aligned with the perfect one on the levels of the half of the atoms that lie furthest from the defect. The atoms described are any hydroxyl's O, the nearest metal to any H on metal and, where electrons are trapped, the nearby metal or pair of metals whose spheres gain most s electrons in r²SCAN. Beside an H, those must also match the metals that hold the electrons in our DFT code. If that leaves no O or no metal, the most changed one is added, which is that within 4 Å whose 1s level the defect moves most, up or down. In, Ga and Zn count as bonded to O within 2.65, 2.35 and 2.5 Å, and to H within 2.45, 2.2 and 2.25, and H to O within 1.3.", "film's_making": "The film is modelled by 8 cubic, periodic and stoichiometric cells of 162 atoms, with no surface and no hydrogen of their own. A learned potential cooled each from a melt, at 30 K/ps from 1,900 to 700 K, at no pressure. Most compositions were cooled more slowly, but those like this one then tend to crystallise. r²SCAN relaxed the cells to zero pressure, though a cube keeps a shear stress of about 1 GPa, and aged them: it put a vacancy (neutral, and +2) or a proton at each O, or a hydride beside each metal atom, relaxed, undid that and relaxed again, and kept any form that was over 0.04 eV lower with no O–O or metal–metal bond. A wider search can still find lower ones. A sputtered or ALD film isn't made so, and its structure may differ.", "known_errors": "An initial-state shift can have the wrong sign beside a defect: in our first 450 or so defects, r²SCAN's hole added 0.4 to 1.0 eV at a hydroxyl, and took 0.3 to 1.0 eV from a metal with trapped electrons, 0.2 ± 0.1 from a hydride's metal and 0.1 ± 0.2 from an O beside a vacancy. Beside a charged defect that was alone, with no free carriers, the shifts would be roughly 0.2 eV higher for each positive charge and lower for each negative one, which can be 100% of them, and that isn't added. The few drawn atoms leave the zero of the shifts with a hole unsure by about 0.04 eV, or 8% of a shift of 0.5 eV. In five defects' cells, a cutoff of 600 eV or four k-points moved r²SCAN's shifts by at most 0.01 eV, or 2% of their mean size. Between gases, such shifts were within about 5% of those of PySCF with all electrons, though each metal had only two or three gases. No larger cell was tried, and no second code has repeated a film.", "lab_check": "Against hydroxyls' measured O 1s shifts in eight crystalline hydroxides and oxyhydroxides, r²SCAN's were 14% (0.16 eV) off on average, mostly too small, which passes our bar of 25%. LAK's and HSE06's were 12% off. In amorphous InGaZnO₄, ZnGa₂O₄ and ZnAl₂O₄, seven separations of O 1s from a metal's line, less the same in that metal's own oxide, were 92% (0.23 eV) off in r²SCAN, which misses that bar, though the sources themselves scatter by 0.1 to 0.3 eV. The shifts of metal–metal bonds in GaSe and InSe had the right sign and were 33% too small, but are too few for a test. No shift at a vacancy or a hydride was checked.", "series": "XPS shifts: added H atoms in amorphous In–Ga–Zn oxide (In:Ga:Zn = 1:1:2)", "cell": {"name": "cell 2, site 126", "atoms_with_no_defect": "In18 Ga18 Zn36 O90", "side_Å": 12.79, "film's_density_g/cm³": 5.67}, "charge": "+1", "hydrogen_is": "a hydroxyl", "atoms_within_4_Å_of_the_defect_or_described_below,_by_their_numbers_in_this_cell,_xyz_in_Å": "H 162: 0.00 0.00 0.00; O 138: 0.06 -0.74 0.62; Zn 58: 0.46 -2.18 -0.67; O 101: -1.47 1.72 0.95; O 126: -0.94 -1.50 -1.88; O 150: 0.97 2.38 -0.56; In 11: 1.44 -0.14 2.22; In 15: -2.08 -0.22 1.86; Ga 28: 0.16 2.62 1.09; O 77: 2.19 -1.83 -1.38; O 113: -0.53 -0.22 3.24; Zn 41: -2.64 1.87 -0.60; O 91: 1.07 1.90 2.49; O 145: 0.34 1.30 -3.11; Ga 35: 0.04 2.84 -2.07; O 116: 3.30 -0.25 1.40; Zn 43: 3.54 -0.76 -0.36; In 17: -1.51 0.30 -3.31; O 94: -3.06 0.34 -2.01; O 133: -3.54 -0.92 0.50; In 2: -2.96 -1.98 -1.26; O 129: 3.49 0.86 -1.50; Zn 56: 2.89 2.61 -0.69; In 0: 2.43 0.19 -3.12", "atoms": [{"line": "O 1s of atom 138", "is": "a hydroxyl's O", "neighbours_(and_how_many_O_each_metal_has)": "Zn at 1.98 Å (4 O), In at 2.19 Å (5 O), In at 2.53 Å (6 O); H at 0.970 Å", "from_the_defect_Å": 0.97, "in_the_perfect_film": "Zn at 1.88 Å (4 O), In at 2.13 Å (5 O), In at 2.26 Å (6 O), In at 2.48 Å (6 O)", "moved_from_there_Å": 0.72, "initial-state_shift_in_r²SCAN_eV": 1.26, "of_which_the_change_from_the_perfect_film_eV": 1.46, "shift_with_the_hole_eV": {"r²SCAN": 1.92, "LAK": 2.07, "HSE06": 1.95}}, {"line": "Zn 2p of atom 58", "is": "the most changed metal within 4 Å", "neighbours": "O at 1.90, 1.98, 1.98 and 1.99 Å; nearest metal In at 3.01 Å", "from_the_defect_Å": 2.33, "in_the_perfect_film": "O at 1.88, 1.89, 1.97 and 2.14 Å; nearest metal In at 3.04 Å", "moved_from_there_Å": 0.18, "initial-state_shift_in_r²SCAN_eV": 0.45, "of_which_the_change_from_the_perfect_film_eV": 0.38, "shift_with_the_hole_eV": {"r²SCAN": 0.45, "LAK": 0.47, "HSE06": 0.51}}], "other_atoms_within_4_Å": {"columns": "the atom (and its neighbours), its distance from the defect in Å, its initial-state shift in r²SCAN, and the change in that from the perfect film, in eV", "rows": ["O 101 (InGaZn2) 2.46 0.37 0.10", "O 126 (In3Zn) 2.59 0.36 0.11", "O 150 (Ga2Zn) 2.63 0.51 0.13", "In 11 (5 O) 2.65 -0.08 0.14", "In 15 (6 O) 2.80 0.06 0.34", "Ga 28 (4 O) 2.84 -0.01 0.11", "O 77 (GaZn2, was InGaZn2) 3.17 0.20 -0.07", "O 113 (In2Zn2) 3.29 -0.35 0.31", "Zn 41 (4 O) 3.29 0.08 0.03", "O 91 (InGaZn) 3.31 -0.28 0.14", "O 145 (In3Ga) 3.39 0.76 0.04", "Ga 35 (4 O) 3.52 0.41 0.07", "O 116 (In2Zn) 3.59 -0.30 0.10", "Zn 43 (4 O) 3.64 0.05 0.02", "In 17 (5 O) 3.65 0.49 0.09", "O 94 (In2Zn2) 3.68 0.28 0.04", "O 133 (In2Zn2) 3.69 0.12 0.13", "In 2 (6 O) 3.78 0.30 0.07", "O 129 (InZn3) 3.89 0.00 0.02", "Zn 56 (4 O) 3.95 -0.28 0.02", "In 0 (5 O, was 6 O) 3.96 -0.01 0.01"]}, "initial-state_shifts_in_r²SCAN_of_the_cell's_89_O_other_than_a_hydroxyl's": {"mean_change_from_the_perfect_film_of_the_11_within_4_Å_eV": 0.1, "greatest_eV": {"here": 1.01, "at_the_same_sites_in_the_perfect_film": 0.83}, "number_over_+0.8_eV": {"here": 3, "at_the_same_sites_in_the_perfect_film": 2}}, "rough_addition_to_the_shifts_beside_the_defect_if_it_were_alone,_with_no_background_or_free_carriers,_as_a_point_charge_in_the_film's_calculated_static_permittivity_eV": 0.23, "mean_seconds_for_one_hole_on_16_vCPUs,_with_the_last_two_starting_from_r²SCAN's_orbitals": {"the start in PBEsol": 302, "r²SCAN": 471, "LAK": 454, "HSE06": 2938}, "run_times": ["r²SCAN ground state, with core levels and field gradients, in VASP, 2 runs (162 to 163 atoms): 608 to 706 s each on 16 vCPUs (AMD EPYC).", "single points with a core hole in r²SCAN, then LAK, then HSE06, in VASP, 2 runs (163 atoms): 2,913 to 5,421 s each on 16 vCPUs (AMD EPYC, Intel Xeon).", "LAK ground state, with core levels and field gradients, in VASP (163 atoms): 941 s on 16 vCPUs (AMD EPYC).", "HSE06 ground state, with core levels and field gradients, in VASP (163 atoms): 3,494 s on 16 vCPUs (Intel Xeon)."]}